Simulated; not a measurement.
{"formula": "Na2NiPd2O6", "space_group": "C2/m", "property": "magnetic ground state among collinear orders", "method": {"name": "r²SCAN+U (U = 2.4 eV on Ni)", "program": "dft", "known_error": "On oxides and halides with a U in our tests, it told rightly whether a magnet has a net moment or is an antiferromagnet in 158 of 184, missed measured ordered moments by 0.3 μB on average, and gave an order to 10 of 11 that really have none. Its competing phases and elements may have used any of our builds. Put on one zero, their energies agreed within 0.13 meV per atom in nine of ten, but about one magnetic run in fifty ended in another state."}, "notes": ["The moments are spins alone, and a site's is that within a sphere whose radius is about 0.4 of its atom's shortest bond.", "A label such as O1 counts that element's sites, in the structure's order.", "In our tests on oxides of divalent Mn or Ni, the gap in r²SCAN with a U was mostly too narrow, by up to 1.8 eV."], "caution": "Some of these results are doubtful; see the notes after them.", "structure": {"cell": {"a": 5.215, "b": 9.115, "c": 5.631, "beta": 107.54}, "sites": [["Na", "4g", 0, 0.1628, 0], ["Ni", "2c", 0, 0, 0.5], ["Pd", "4h", 0, 0.3346, 0.5], ["O", "4i", 0.2726, 0, 0.306], ["O", "8j", 0.2327, 0.1735, 0.6951]], "relaxed_in": "r²SCAN+U (U = 2.4 eV on Ni)", "starting_structure": "a calculated one from the Alexandria database"}, "values": {"magnetic_order": "antiferromagnetic", "kind_of_order_is_decided_in_this_method": true, "net_moment_μB_per_formula_unit": 0.0, "site_moments_μB": {"Ni": [1.68, -1.68], "O1": [0.05, -0.05], "O2": [0.05, -0.05]}, "list_of_orders": [{"order": "the ground state's order (spins opposed in all of the Ni–Ni pairs at 5.21 Å, half at 5.25 Å and none at 5.63 Å)", "energy_meV_per_magnetic_atom": -1.1}, {"order": "spins opposed in none of the Ni–Ni pairs at 5.21 Å, all at 5.25 Å and all at 5.63 Å", "energy_meV_per_magnetic_atom": -1.0}, {"order": "spins opposed in all of the Ni–Ni pairs at 5.21 Å, half at 5.25 Å and all at 5.63 Å", "energy_meV_per_magnetic_atom": -1.0}, {"order": "spins opposed in none of the Ni–Ni pairs at 5.21 Å, all at 5.25 Å and none at 5.63 Å", "energy_meV_per_magnetic_atom": -0.8}, {"order": "parallel spins", "energy_meV_per_magnetic_atom": 0}]}, "ground_state": {"method": "r²SCAN+U", "program": "dft", "energy_above_hull_meV_per_atom": 0}, "notes_on_the_results": {"notes": ["By their coarse meshes of k-points, the list's energies can be several meV off.", "Spins are opposed in all of the Ni–Ni pairs at 5.21 Å and in half at 5.25 Å. The spins form alternating (110) layers, 4.4 Å apart.", "This is the lowest state found from seven collinear starts. The list's distances and energies, per Ni, are from rougher runs with fewer k-points, on the structure relaxed from parallel spins. With the full k-points, and relaxed only where that promised a gain, this state lies 1.0 meV per Ni below parallel spins. Relaxing this order promised next to no gain, so its structure is the one to which the parallel start relaxed. The list leaves out further states, from −0.1 up."]}}